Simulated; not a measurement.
{"formula": "YAl2CmO6", "space_group": "Imm2", "property": "relaxed structure and formation energy", "method": {"name": "r²SCAN", "program": "dft", "known_error": "On compounds of Pa to Cm in our tests, with or without rVV10, it missed over 50 measured formation enthalpies by 0.07 to 0.08 eV per atom and 147 volumes by 2.2% on average."}, "notes": ["DFT took every step of the relaxation. No distortion of lower symmetry was looked for, except any that an order of spins or orbitals brings, so the crystal may be unstable against one.", "The values with spin–orbit coupling rest on a further run, with no atom moved and the spins started along c. All the others leave it out. With Pa to Cm we haven't tested the coupling's effect on the formation energy against measurement, and it can differ much between functionals and between programs.", "The hull is built from a list of measured and predicted phases of these elements, in the same method. Most of those were relaxed by a learned potential and then loosely by DFT, which in a few left the potential's cell as it was.", "In our tests the cohesive energies of 22 transition metals missed by 0.4 eV per atom on average, and a compound carries its elements' errors in proportion.", "In our tests the cohesive energies of Th to Cm missed by up to 1 eV per atom.", "The density takes Cm's mass number as 247.", "A label such as O1 counts that element's sites, in the structure's order.", "Our list of phases has no other structure of this formula, so none was compared.", "Nearly all the compounds of Cm from which the hull is built are copies of like elements' compounds, so a missing competing phase is likelier than usual.", "Curium has no stable isotope, so this crystal is radioactive.", "The gap in r²SCAN is typically 20 to 30% too narrow, by our tests.", "With spin–orbit coupling a gap in r²SCAN is usually too narrow, so it needn't be nearer the real one than the gap without.", "r²SCAN can choose the wrong magnetic order, or give one to a crystal that really has none."], "caution": "Some of these results are doubtful; see the notes after them.", "structure": {"cell": {"a": 5.25, "b": 7.456, "c": 5.293}, "sites": [["Y", "2a", 0, 0, 0], ["Al", "4d", 0, 0.2504, 0.487], ["Cm", "2b", 0, 0.5, 0.98], ["O", "2a", 0, 0, 0.5722], ["O", "2b", 0, 0.5, 0.416], ["O", "8e", 0.2452, 0.2074, 0.2317]], "relaxed_in": "r²SCAN", "before_relaxation": {"source": "a guess, made by putting other elements into another crystal's structure, with its cell estimated from like compounds, by learned potentials and a fit to DFT's volumes", "space_group": "Imm2", "cell": {"a": 5.26, "b": 7.444, "c": 5.29}, "sites": [["Y", "2a", 0, 0, 0], ["Al", "4d", 0, 0.2506, 0.4847], ["Cm", "2b", 0, 0.5, 0.9784], ["O", "2a", 0, 0, 0.573], ["O", "2b", 0, 0.5, 0.414], ["O", "8e", 0.2438, 0.2066, 0.2276]]}}, "values": {"formation_energy_eV_per_atom": -3.537, "energy_above_hull_meV_per_atom": 19, "cohesive_energy_eV_per_atom": 6.75, "band_gap_eV": 3.75, "gap_is_direct": true, "least_direct_gap_eV": 3.75, "density_g_per_cm3": 7.79, "volume_Å3_per_atom": 10.36, "magnetic_order": "ferromagnetic", "kind_of_order_is_decided_in_this_method": false, "net_moment_μB_per_formula_unit": 7.0, "formation_energy_with_spin_orbit_eV_per_atom": -3.529, "band_gap_with_spin_orbit_eV": 3.31, "dimensions_of_bonding": 3, "is_polar": true, "nearest_neighbours_Å": {"Al–O": 1.89, "Y–O": 2.26, "Cm–O": 2.31}, "neighbours": {"Y": "11 O (5 at 2.26 to 2.36 and 6 at 2.66 to 2.93 Å) [1 more O at 3.03 Å]", "Al": "6 O (4 at 1.89, 1 at 1.90 and 1 at 1.92 Å) [AlO₆ octahedron, angles 86 to 92°]", "Cm": "11 O at 2.31 to 2.86 Å [1 more O at 2.98 Å]", "O1": "2 Al at 1.92 Å (153° apart), 1 Y at 2.26 Å and 2 Cm at 2.67 Å", "O2": "2 Al at 1.90 Å (157° apart), 1 Cm at 2.31 Å and 2 Y at 2.66 Å", "O3": "2 Al at 1.89 Å (161° apart), 2 Y at 2.36 and 2.93 Å and 2 Cm at 2.43 and 2.86 Å"}, "shortest_distances_of_other_pairs_Å": {"Y–Al": 3.18, "Al–Cm": 3.21, "Y–Cm": 3.65, "Al–Al": 3.72}, "lowest_mixture_of_other_formulas": [{"formula": "YAlO3", "space_group": "Pnma", "share_of_atoms": 0.5, "formation_energy_eV_per_atom": -3.638, "structure_is_from": "the Materials Project"}, {"formula": "AlCmO3", "space_group": "Pnma", "share_of_atoms": 0.5, "formation_energy_eV_per_atom": -3.474, "structure_is_by_analogy": true}], "energy_above_that_mixture_meV_per_atom": 19}, "notes_on_the_results": {"notes": ["The lowest orders that were compared lie within 1 meV per magnetic atom of each other, so in this method the crystal would order only below about 10 K, if at all, unless other pairs of spins couple more strongly.", "Through its 11 O, Y shares faces with 6 Al and 4 Cm, edges with 2 Al and 2 Cm, and corners with 10 Y. Through its 6 O, Al shares faces with 3 Y and 3 Cm, edges with 1 Y and 1 Cm, and corners with 6 Al (Al–O–Al 153 to 161°). Through its 11 O, Cm shares faces with 4 Y and 6 Al, edges with 2 Y and 2 Al, and corners with 10 Cm.", "The formation energy is relative to hcp Y (ferromagnetic in r²SCAN, unlike the real metal; the moments lower that metal by about 40 meV per Y atom), fcc Al, antiferromagnetic distorted double hcp Cm and O₂ molecules.", "The relaxed crystal is itself among the listed phases, one built by analogy with a form of CeNdAl₂O₆.", "The magnetic order is undecided, since the lowest states are too close to rank with confidence.", "The gap depends on the order: in r²SCAN and on the same k-points, another state, with opposed spins and no net moment, has a gap that is 0.42 eV wider.", "The band gap is direct, at Γ. Both edges of the gap belong to the majority spin."]}, "run_times": {"relaxation_and_ground_state": ["r²SCAN single point, 10 runs (spin-polarised): from 27 s (10 atoms, 108 k-points, light settings) to 81 s (10 atoms, 384 k-points) on 4 vCPUs (Intel Xeon), summing to 6.6 min.", "r²SCAN single point, 4 runs (spin-polarised): from 10 s (40 atoms, 3×3×3 k-mesh, light settings) to 70 s (40 atoms, 96 k-points) on 16 vCPUs, summing to 2.4 min.", "r²SCAN relaxation (10 atoms, 108 k-points, spin-polarised, 7 steps): 1.7 min on 4 vCPUs (Intel Xeon).", "r²SCAN single point with band energies (10 atoms, 384 k-points, bands at 95 k-points, spin-polarised): 36 s on 16 vCPUs (Intel Xeon).", "r²SCAN single point with band energies, 2 runs (10 atoms, spin-polarised): 26 s (4×4×4 k-mesh, bands at 11 k-points) and 74 s (384 k-points, bands at 4 k-points) on 4 vCPUs (Intel Xeon).", "r²SCAN+SOC single point with band energies (10 atoms, 4×4×4 k-mesh, bands at 11 k-points): 66 s on 4 vCPUs (Intel Xeon).", "r²SCAN+SOC single point with band energies (10 atoms, 4×4×4 k-mesh, with a search for the band edges over many further k-points): 67 s on 16 vCPUs (Intel Xeon).", "Together these used 1.8 vCPU-hours."]}}